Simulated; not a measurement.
{"formula": "Ba2PO3N", "space_group": "Pnma", "property": "band gap under pressure", "method": {"name": "r²SCAN, from cells of slightly less and more volume with the shape and atoms relaxed, at 0 K", "program": "dft", "known_error": "In our tests of r²SCAN on nine mostly stiff crystals without moments, the gap's dE/d ln V was on average 1.0 eV from the measured one and its dE/dP 7 meV per GPa, though a soft crystal's error per GPa can be many times that."}, "notes": ["The remaining notes are on the crystal's structure and ground state.", "The gap in r²SCAN is typically 20 to 30% too narrow, by our tests."], "structure": {"cell": {"a": 7.567, "b": 5.771, "c": 10.287}, "sites": [["Ba", "4c", -0.0025, 0.25, 0.1956], ["Ba", "4c", 0.3413, 0.25, 0.9147], ["P", "4c", 0.2704, 0.25, 0.5778], ["O", "4c", 0.4785, 0.25, 0.5825], ["O", "8d", 0.2107, 0.0323, 0.6601], ["N", "4c", 0.1835, 0.25, 0.438]], "relaxed_in": "r²SCAN", "starting_structure": "a calculated one from the Open Quantum Materials Database"}, "values": {"gap_slope_with_pressure_meV_per_GPa": 31.8, "gap_slope_with_log_volume_eV": -2.52, "least_direct_gap_slope_with_log_volume_eV": -2.52, "hydrostatic_bulk_modulus_GPa": 79.2}, "ground_state": {"method": "r²SCAN", "program": "dft", "energy_above_hull_meV_per_atom": 0, "band_gap_eV": 4.1, "magnetic_order": "none"}, "notes_on_the_results": {"notes": ["With 2% less and more volume (steps of 0.02 in ln V), and the shape and atoms relaxed, the pressure changes by +1.66 and −1.51 GPa, which is a bulk modulus of 79.2 GPa. Each 1% of volume changes a by 0.26%, b by 0.37% and c by 0.37%.", "The r²SCAN gap changes by +49 meV when squeezed and by −52 meV when stretched, so dE/d ln V is −2.52 eV and dE/dP is 31.8 meV per GPa.", "The gap stays direct, so the least direct gap has nearly the same slope."]}, "run_times": {"this_property": ["r²SCAN relaxation in a fixed cell, 8 runs (28 atoms, 90 k-points): from 12 s (1 step) to 34 s (6 steps) on 16 vCPUs (AMD EPYC), summing to 3.1 min.", "r²SCAN single point with band energies, 3 runs (28 atoms, 24 k-points, bands at 52 k-points): 14 to 16 s each on 16 vCPUs (AMD EPYC), summing to 46 s.", "Together these used 62 vCPU-minutes."]}}